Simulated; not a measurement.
{"formula": "Li2TiGeO5", "space_group": "P4/nmm", "property": "relaxed structure and ground state", "method": {"name": "RPBE", "program": "dft", "in_general": "The crystal is relaxed with density functional theory in a plane-wave PAW code, using RPBE, a GGA functional, with spin. DFT starts from a learned potential's guess (PET-MAD or PET-OMat) where that lies near the starting structure, and from the starting structure too where the guess goes far. A few collinear magnetic orders are tried wherever a moment survives, and the relaxation keeps the starting symmetry unless such an order lowers it. All this is at 0 K, for perfectly ordered crystals, without zero-point energy, spin–orbit coupling, a Hubbard U or long-range dispersion forces."}, "values": {"volume_Å3_per_atom": 11.61, "density_g_per_cm3": 3.41, "formation_energy_eV_per_atom": -2.193, "band_gap_eV": 3.52, "least_direct_gap_eV": 3.72, "magnetic_order": "none"}, "structure": {"origin_choice": 2, "cell": {"a": 6.696, "c": 4.661}, "sites": [["Li", "4d", 0, 0, 0], ["Ti", "2c", 0.25, 0.25, 0.3991], ["Ge", "2b", 0.75, 0.25, 0.5], ["O", "2c", 0.25, 0.25, 0.7653], ["O", "8i", 0.25, 0.5365, 0.2708]], "relaxed_in": "RPBE", "starting_structure": "a calculated one from the Materials Project", "before_relaxation": {"space_group": "P4/nmm", "origin_choice": 2, "cell": {"a": 6.659, "c": 4.553}, "sites": [["Li", "4d", 0, 0, 0], ["Ti", "2c", 0.25, 0.25, 0.3956], ["Ge", "2b", 0.75, 0.25, 0.5], ["O", "2c", 0.25, 0.25, 0.7726], ["O", "8i", 0.25, 0.5364, 0.2685]]}}, "notes_on_the_results": {"notes": ["Relaxed Li₂TiGeO₅: space group P4/nmm, 18 atoms in the primitive cell, 11.61 Å³ per atom, 3.41 g/cm³", "Neighbours: Li has 6 O (4 at 2.11 and 2 at 2.61 Å) [LiO₆ octahedron, uneven bonds, angles 79 to 101°]. Ti has 5 O (1 at 1.71 and 4 at 2.01 Å) [TiO₅ square pyramid]. Ge has 4 O at 1.78 Å [GeO₄ tetrahedron]. O1 has 1 Ti at 1.71 Å and 4 Li at 2.61 Å. O2 has 1 Ge at 1.78 Å, 1 Ti at 2.01 Å and 2 Li at 2.11 Å. The shortest Li–Ti distance is 3.01 Å, Li–Ge 3.32 Å, Li–Li 3.35 Å and Ti–Ge 3.38 Å.", "Formation energy: −2.193 eV per atom, from bcc Li (space group Im-3m), hcp Ti (space group P6_3/mmc), Ge (space group Fd-3m) and O₂ molecules.", "Magnetism: no moments survive from a start with parallel spins.", "Band gap (RPBE): 3.52 eV, indirect, from Γ to M. The least direct gap is 3.72 eV, at Γ."]}, "run_times": {"this_calculation": ["RPBE single point, 2 runs (18 atoms): 10 s (48 k-points, spin-polarised) and 13 s (180 k-points) on 4 vCPUs (Intel Xeon).", "RPBE relaxation (18 atoms, 48 k-points, 7 steps): 12 s on 4 vCPUs (Intel Xeon).", "RPBE single point with band energies, 2 runs (18 atoms, 48 k-points): 7 s (bands at 11 k-points) and 14 s (bands at 54 k-points) on 4 vCPUs (Intel Xeon).", "Together these used 3.7 vCPU-minutes."]}}